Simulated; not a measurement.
{"formula": "BaSr2CrF8", "space_group": "P-1", "property": "Bader charges", "method": {"name": "r²SCAN+U (U = 1 eV on Cr), with Bader's analysis of the density", "program": "our DFT code", "known_error": "In our tests on over 100 crystals, our DFT code's and VASP's mean charges of an element differed by 0.01 e in the median, and by about 0.3 e at most, in perchlorates, where our DFT code's match a calculation with all the electrons."}, "notes": ["A Bader charge is not an oxidation state: in a salt it's usually smaller, and in an alloy it also counts how the atoms share the space.", "Our own script averages the atoms' charges, and gives any maximum of the density on a bond between two like atoms of a non-metal or metalloid to those atoms.", "The remaining notes are on the crystal's structure and ground state.", "In our tests on five chlorides and bromides, the gap in r²SCAN with a U was up to 1.5 eV too narrow. We have tested no fluoride, whose gap may be several eV too narrow.", "r²SCAN+U can choose the wrong magnetic order, or give one to a crystal that really has none."], "caution": "The crystal's structure or ground state is in some doubt; see the notes after the results.", "values": {"mean_charges_e": {"Ba": 1.71, "Sr": 1.73, "Cr": 1.57, "F": -0.84}, "mean_basin_volumes_Å3": {"Ba": 23.4, "Sr": 16.8, "Cr": 12.8, "F": 15.8}}, "structure": {"cell": {"a": 4.206, "b": 5.791, "c": 8.183, "alpha": 84.85, "beta": 88.72, "gamma": 84.75}, "sites": [["Ba", "1a", 0, 0, 0], ["Sr", "2i", 0.4934, 0.4789, 0.2617], ["Cr", "1b", 0, 0, 0.5], ["F", "2i", 0.0323, 0.3171, 0.7547], ["F", "2i", 0.0517, 0.1885, 0.2885], ["F", "2i", 0.3889, 0.7734, 0.478], ["F", "2i", 0.4842, 0.2676, 0.0128]], "relaxed_in": "r²SCAN+U (U = 1 eV on Cr)", "starting_structure": "a calculated one from the Alexandria database"}, "ground_state": {"method": "r²SCAN+U", "program": "our DFT code", "energy_above_hull_meV_per_atom": 80, "magnetic_order": "ferromagnetic", "kind_of_order_is_decided_in_this_method": false}, "notes_on_the_results": {"notes": ["The remaining notes are on the crystal's structure and ground state.", "The lowest calculated mixture of competing phases rests on the fitted energy of Cr, with which that metal's compounds are usually off by 0.1 eV for each of its atoms, and seldom by over 0.3. Alloys and other metal-rich compounds of Cr are left out in r²SCAN+U, and one of them might lower the mixture.", "The magnetic order is undecided, since the lowest states are too close to rank with confidence."]}, "run_times": {"this_property": ["Our DFT code, r²SCAN+U single point with Bader charges (12 atoms, 240 k-points, spin-polarised): 34 s on 16 vCPUs (AMD EPYC)."]}}